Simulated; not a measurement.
{"formula": "Mg2SnGeP4", "space_group": "I-4", "property": "point defect", "of": {"defect": "P vacancy"}, "method": {"name": "HSE06 supercell at one k-point, with the atoms held where r²SCAN left them after a search in PBEsol, and corrected for its size", "program": "VASP 6.6.1, with our DFT code for the band gap and the permittivities, and pydefect 0.10.1 for the correction", "known_error": "Seven anion vacancies' levels were 0.5 eV from measured ones on average."}, "notes": ["Charges from +3 to −3 were calculated, in a supercell of 48 atoms whose images lie 10.8 Å apart. There, at one mean-value k-point, away from Γ, VASP relaxed 19 defect structures with PBEsol, and then, with r²SCAN, the best at each charge that the defect held. A relaxation stops, often at its first step in the second functional, once it is predicted to gain under 4 meV more in the first or 8 meV in the second, and that gain is counted. One that runs out of steps may have up to 50 meV left. The size correction (after Kumagai and Oba) uses a static permittivity of 10.5 to 11.1 by axis.", "VASP then ran HSE06 on six of the defect's structures and on the perfect cell, with the atoms held. Those are the states that were stable in r²SCAN or might become so, and the hybrid hasn't tested any other charge. The valence-band top is the perfect cell's highest level, moved by r²SCAN's step from its k-point to the true top, and the gap of 2.3 eV is HSE06's by our DFT code. These values leave out spin–orbit coupling, which hardly changes the ground state's gap.", "The remaining notes are on the crystal's structure and ground state.", "The gap in r²SCAN is typically 20 to 30% too narrow, by our tests."], "caution": "Some of these results are doubtful; see the notes after them.", "values": {"host_band_gap_eV": 2.27, "stable_charges": [3, 1, 0, -1], "further_charges_may_be_stable": true, "transition_levels": [{"charges": "+3/+1", "above_valence_band_eV": 0.04, "below_conduction_band_eV": 2.23}, {"charges": "+1/0", "above_valence_band_eV": 0.93, "below_conduction_band_eV": 1.34}, {"charges": "0/-1", "above_valence_band_eV": 1.22, "below_conduction_band_eV": 1.06}]}, "structure": {"cell": {"a": 5.827, "c": 11.085}, "sites": [["Mg", "2a", 0, 0, 0], ["Mg", "2c", 0, 0.5, 0.25], ["Sn", "2b", 0, 0, 0.5], ["Ge", "2d", 0, 0.5, 0.75], ["P", "8g", 0.2329, 0.2652, 0.6309]], "relaxed_in": "r²SCAN", "starting_structure": "a calculated one from the Open Quantum Materials Database"}, "ground_state": {"method": "r²SCAN", "program": "our DFT code", "energy_above_hull_meV_per_atom": 7, "magnetic_order": "none"}, "notes_on_the_results": {"notes": ["As the Fermi level rises through the gap, the defect's charge goes from +3 to +1, then 0, then −1. (+3/+1) lies 0.04 eV above the valence-band top and 2.23 eV below the conduction-band bottom. It takes more than one electron at once, but there the charge +2 lies 0.01 eV higher, so near that a negative U isn't shown. (+1/0) lies 0.93 eV above the valence-band top and 1.34 eV below the conduction-band bottom. (0/−1) lies 1.22 eV above the valence-band top and 1.06 eV below the conduction-band bottom.", "Counting from the valence-band top, the study from r²SCAN's energies, in the same gap, has (+1/0) at 0.87 eV; (0/−1) at 1.21 eV.", "At a charge of +3, its nearest Ge (at first 2.34 Å away) moves about 0.55 Å outwards, its nearest Sn (at first 2.52 Å away) moves about 0.6 Å outwards, and its 2 nearest Mg (at first 2.53 to 2.56 Å away) move about 0.4 Å outwards. At a charge of +1, its nearest Ge (at first 2.34 Å away) moves about 0.45 Å outwards, its nearest Sn (at first 2.52 Å away) moves about 0.4 Å inwards, and its 2 nearest Mg (at first 2.53 to 2.56 Å away) move about 0.1 Å outwards. At a charge of 0, with one unpaired electron and 39% of the atoms' spin on one Ge, its nearest Ge (at first 2.34 Å away) moves by under 0.05 Å on average, its nearest Sn (at first 2.52 Å away) moves about 0.35 Å inwards, and its 2 nearest Mg (at first 2.53 to 2.56 Å away) move about 0.05 Å outwards. At a charge of −1, its nearest Ge (at first 2.34 Å away) moves about 0.25 Å inwards, its nearest Sn (at first 2.52 Å away) moves about 0.3 Å inwards, and its 2 nearest Mg (at first 2.53 to 2.56 Å away) move by up to 0.3 Å inwards.", "That near the valence-band top, and at so high a charge, (+3/+1) may not lie in the gap at all, given the error of the correction for the cell's size."]}, "run_times": {"this_property": ["Our DFT code, r²SCAN single point (8 atoms, 4×4×4 k-mesh): 5 s on 4 vCPUs (Intel Xeon 6975P-C).", "Our DFT code, HSE06 single point with band energies (8 atoms, 4×4×4 k-mesh, bands at 2 k-points): 51 s on 16 vCPUs (AMD EPYC).", "Our DFT code, r²SCAN single point with band energies (8 atoms, 5×5×5 k-mesh, bands at 4 k-points): 8 s on 4 vCPUs (AMD EPYC).", "Our DFT code, r²SCAN DFPT Γ-point phonons, permittivity and Born charges with their ground state (8 atoms, 75 k-points, 7×7×7 k-mesh for the density and further k-points of its own for the field's response): 69 s on 4 vCPUs (AMD EPYC 9R45).", "pydefect, finite-size charge corrections, 27 runs: 2 to 4 s each on 4 vCPUs, summing to 68 s.", "Its runs, timed or not, include those on the perfect crystal, and the semilocal search for the defect's structures."]}}